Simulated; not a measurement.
{"formula": "Ni2Mo3O8", "space_group": "Cmc2_1", "property": "relaxed structure and ground state", "method": {"name": "PBE+D3", "program": "dft", "in_general": "The crystal is relaxed with density functional theory in a plane-wave PAW code, using PBE+D3, with spin. That is PBE, a GGA functional, with the D3(BJ) correction for dispersion forces. DFT starts from a learned potential's guess (PET-MAD or PET-OMat) where that lies near the starting structure, and from the starting structure too where the guess goes far. A few collinear magnetic orders are tried wherever a moment survives, and the relaxation keeps the starting symmetry unless such an order lowers it. All this is at 0 K, for perfectly ordered crystals, without zero-point energy, spin–orbit coupling or a Hubbard U."}, "caution": "Some of these results are doubtful; see the notes after them.", "values": {"volume_Å3_per_atom": 10.81, "density_g_per_cm3": 6.3, "formation_energy_eV_per_atom": -1.53, "band_gap_eV": 0.36, "least_direct_gap_eV": 0.44, "magnetic_order": "antiferromagnetic", "net_spin_moment_μB_per_formula_unit": 0.0, "largest_atomic_spin_moment_μB": 1.47}, "structure": {"cell": {"a": 5.731, "b": 9.988, "c": 9.823}, "sites": [["Ni", "4a", 0, 0.1578, 0], ["Ni", "4a", 0, 0.1666, 0.4378], ["Mo", "4a", 0, 0.3609, 0.7005], ["Mo", "8b", 0.219, 0.4199, 0.2017], ["O", "4a", 0, 0.0182, 0.584], ["O", "4a", 0, 0.1769, 0.8048], ["O", "4a", 0, 0.3249, 0.3196], ["O", "4a", 0, 0.4932, 0.0584], ["O", "8b", 0.2352, 0.2503, 0.5816], ["O", "8b", 0.2445, 0.079, 0.3177]], "relaxed_in": "PBE+D3", "starting_structure": "a calculated one from the Materials Cloud three-dimensional crystals database, as copied in the data set Massive Atomic Diversity", "before_relaxation": {"space_group": "P6_3mc", "cell": {"a": 5.716, "c": 9.748}, "sites": [["Ni", "2b", "1/3", "2/3", 0], ["Ni", "2b", "1/3", "2/3", 0.4347], ["Mo", "6c", 0.1466, 0.8534, 0.6994], ["O", "2a", 0, 0, 0.0565], ["O", "2b", "1/3", "2/3", 0.8033], ["O", "6c", 0.1706, 0.8294, 0.3167], ["O", "6c", 0.4892, 0.5108, 0.58]]}}, "notes_on_the_results": {"notes": ["Relaxed Ni₂Mo₃O₈: space group Cmc2_1, 26 atoms in the primitive cell, 10.81 Å³ per atom, 6.30 g/cm³", "The crystal began in space group P6_3mc with 26 atoms in the primitive cell, and lost some of that symmetry.", "Neighbours: Ni1 has 4 O (1 at 1.93, 1 at 1.94 and 2 at 1.95 Å) [NiO₄ tetrahedron, angles 102 to 121°]. Ni2 has 6 O at 1.96 to 2.12 Å [NiO₆ octahedron, angles 79 to 97°]. Mo1 and Mo2 have 6 O at 1.95 to 2.13 Å and 2 Mo at 2.51 to 2.52 Å [MoO₆ octahedron, angles 79 to 101°]. O1 and O5 have 2 Ni at 1.94 to 2.12 Å and 2 Mo at 2.08 to 2.10 Å. O2 has 1 Ni at 1.93 Å and 3 Mo (1 at 2.10 and 2 at 2.13 Å). O3 and O6 have 2 Mo at 1.95 to 1.97 Å and 1 Ni at 1.96 to 2.03 Å. O4 has 3 Mo at 2.02 Å. The shortest Ni–Mo distance is 3.17 Å and Ni–Ni 3.30 Å.", "DFT ends in this structure both from the starting structure and from a learned potential's guess.", "Formation energy: −1.530 eV per atom, from ferromagnetic fcc Ni (space group Fm-3m), bcc Mo (space group Im-3m) and O₂ molecules.", "D3's coefficients for Ni aren't steady in this crystal. As its lengths go from 85% to 102%, their change moves D3's energy by 13.8 meV per atom, by the program s-dftd3. In our tests of HSE06+D3, crystals in which it moved by over 8 meV per atom typically came out 2% larger in volume than in r²SCAN+rVV10, and others 3% smaller. So this cell and its energy may be false.", "Magnetism: antiferromagnetic, with no net moment. Spins are opposed in all of the Ni1–Ni2 pairs at 3.30 Å and in none at 3.41 Å. The spins form (010) layers 1.8 to 3.2 Å apart, two up and two down. In the usual hexagonal axes of the undistorted crystal, they are (100) layers. The moments within atomic spheres, whose radii are about 0.4 of each atom's shortest bond and so grow with it, are Ni1 ±1.42, Ni2 ±1.47, O2 ±0.05, O6 ±0.05, O3 ±0.06, O5 ±0.13 μB.", "This is the lowest state found from 14 collinear starts. On the structure relaxed from parallel spins, rougher runs with fewer k-points give the states these energies in meV per Ni, by the share of Ni–Ni pairs that are opposed: parallel, 0; this order (1/3 at 3.37 Å and none at 4.33 Å), +0.8; 1/3 at 3.37 Å and all at 4.33 Å, +2.8; 2/3 at 3.37 Å and all at 4.33 Å, +3.7; all at 3.37 Å and all at 4.33 Å, +7.7. With each relaxed and with the full k-points, this state lies 9.3 meV per Ni below parallel spins. The list leaves out further states, from +4.3 up. In the list, the state at +7.7 is a metal.", "This order ends lower than in the list, after a relaxation that shifts atoms by up to 0.10 Å.", "Band gap (PBE+D3): 0.36 eV, indirect. The least direct gap is 0.44 eV. That is in the zone of the magnetic cell, which is twice as large as the crystal's primitive cell and folds its bands."], "on_the_method": {"caveats": ["D3's coefficients for Ni aren't steady in this crystal. As its lengths go from 85% to 102%, their change moves D3's energy by 13.8 meV per atom, by the program s-dftd3. In our tests of HSE06+D3, crystals in which it moved by over 8 meV per atom typically came out 2% larger in volume than in r²SCAN+rVV10, and others 3% smaller. So this cell and its energy may be false.", "D3's coefficients change steeply with this crystal's size, which may have given it a false cell, energy, modulus or magnetic order."]}}, "run_times": {"this_calculation": ["The learned potential PET-OMat, first guess at the structure, which DFT may not use (26 atoms): 15 s on 4 vCPUs (AMD EPYC).", "PBE+D3 single point (26 atoms, 48 k-points, spin-polarised): 5.0 min on 4 vCPUs (AMD EPYC).", "PBE+D3 relaxation, 5 runs (spin-polarised): from 13 s (26 atoms, 75 k-points, 6 steps) to 4.8 min (52 atoms, 45 k-points, 10 steps) on 16 vCPUs, summing to 9.9 min.", "PBE+D3 single point, 15 runs (26 atoms): from 10 s (75 k-points, light settings) to 46 s (196 k-points, spin-polarised) on 4 vCPUs (AMD EPYC), summing to 6.2 min.", "PBE+D3 single point, 7 runs (52 atoms, spin-polarised): from 31 s (50 k-points, light settings) to 94 s (54 k-points, light settings) on 16 vCPUs, summing to 7.7 min.", "PBE+D3 single point with band energies, 2 runs (52 atoms, 96 k-points, spin-polarised): 1.8 min (bands at 49 k-points) and 2.2 min (bands at 16 k-points) on 16 vCPUs.", "s-dftd3, D3 dispersion energies at several volumes (52 atoms): 1 s on 4 vCPUs (Intel Xeon).", "Together these used 6.5 vCPU-hours."]}}